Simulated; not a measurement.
{"formula": "CuAlP2Se6", "space_group": "R3", "property": "dielectric response", "method": {"name": "r²SCAN perturbation theory for the field, and r²SCAN+rVV10 finite displacements for the vibrations, at 0 K", "program": "dft", "known_error": "In our tests against measurements, in r²SCAN, electronic permittivities over 5, in transition metals' compounds, were typically 16% too high (12 crystals), and static ones under 20 in those compounds were 13% off (10, mostly measured at room temperature)."}, "notes": ["Our six compounds of Cu had electronic permittivities 15 to 38% too high.", "The indices and the reflectance, at normal incidence, hold well below the gap and above the vibrations, and the polarisability is by Clausius and Mossotti's relation. A single permittivity is a mean over directions, and the single index and the reflectance follow from the mean electronic permittivity. The principal indices are listed lowest first, and the birefringence is their spread.", "Tensors have x along a and y in the plane of a and b, and a Born tensor is that of the atom at its site's listed position, with a row for each direction of the field. An element's sites are numbered in the structure's order.", "The listed frequencies are harmonic, at Γ and transverse, with each degenerate set given once. Stability away from Γ wasn't calculated.", "The static permittivity is for a cell that keeps its shape, so it leaves out any part from a piezoelectric strain.", "The remaining notes are on the crystal's structure and ground state.", "r²SCAN+rVV10 puts Cu's and Ag's filled d levels too high, so such a compound's gap is typically 0.6 to 1.1 eV too narrow, and can close."], "caution": "The crystal's structure or ground state is in some doubt; see the notes after the results.", "structure": {"cell": {"a": 6.299, "c": 20.07}, "sites": [["Cu", "3a", 0, 0, 0], ["Al", "3a", 0, 0, 0.4033], ["P", "3a", 0, 0, 0.6747], ["P", "3a", 0, 0, 0.7848], ["Se", "9b", 0.0105, 0.3477, 0.1454], ["Se", "9b", 0.0252, 0.6497, 0.9774]], "relaxed_in": "r²SCAN+rVV10", "starting_structure": "a calculated one from the Materials Project"}, "values": {"static_permittivity": 10.4, "electronic_permittivity": 7.94, "ionic_permittivity": 2.46, "refractive_index": 2.82, "principal_refractive_indices": [2.237, 3.066, 3.066], "birefringence": 0.829, "reflectance_below_the_gap": 0.227, "electronic_polarisability_Å3_per_formula_unit": 38.3, "static_permittivity_tensor": [[12.8, 0, 0], [0, 12.8, 0], [0, 0, 5.56]], "electronic_permittivity_tensor": [[9.4, 0, 0], [0, 9.4, 0], [0, 0, 5.0]], "born_charges_e": [{"site": "Cu", "mean": 0.55, "tensor": [[0.61, -0.27, 0], [0.27, 0.61, 0], [0, 0, 0.43]]}, {"site": "Al", "mean": 3.04, "tensor": [[3.55, 0.34, 0], [-0.34, 3.55, 0], [0, 0, 2.03]]}, {"site": "P1", "mean": 1.59, "tensor": [[2.05, 0.22, 0], [-0.22, 2.05, 0], [0, 0, 0.68]]}, {"site": "P2", "mean": 1.8, "tensor": [[2.36, -0.71, 0], [0.71, 2.36, 0], [0, 0, 0.67]]}, {"site": "Se1", "mean": -1.29, "tensor": [[-1.71, -0.3, 0.04], [-0.35, -1.47, 0.21], [0.01, 0.12, -0.7]]}, {"site": "Se2", "mean": -1.04, "tensor": [[-1.48, -0.02, -0.3], [-0.25, -1.05, 0.13], [-0.08, 0.03, -0.57]]}], "infrared_active_frequencies_cm-1": [47, 58, 81, 93, 124, 138, 145, 158, 162, 177, 215, 225, 250, 267, 353, 419, 447, 486], "permittivity_that_each_adds": [0.03, 0.1, 0.03, 0.44, 0.02, 0.0, 0.02, 0.0, 0.01, 0.0, 0.0, 0.02, 1.43, 0.01, 0.11, 0.16, 0.08, 0.0], "other_optical_frequencies_cm-1": [], "highest_polar_longitudinal_frequency_cm-1": 486}, "ground_state": {"method": "r²SCAN+rVV10", "program": "dft", "energy_above_hull_meV_per_atom": 0, "magnetic_order": "none"}, "notes_on_the_results": {"notes": ["Of the 2.46 that the ions add to the mean permittivity, 1.43 comes from the vibration at 250 cm⁻¹ (kinetic energy 79% Al and 19% Se) and 0.44 from that at 93 cm⁻¹ (89% Se). The polar vibrations' mean frequency, weighted by what each adds and taken over inverse squares, is 147 cm⁻¹. That leaves out those under 58 cm⁻¹, which together add only 0.03.", "The lowest optical vibration's kinetic energy is 83% Cu and 14% Se, and the highest one's 97% P.", "The remaining notes are on the crystal's structure and ground state.", "The crystal's relaxation moved far from the starting structure."]}, "run_times": {"this_property": ["r²SCAN+rVV10 finite-difference Γ-point phonons with their ground state (10 atoms, 81 k-points): 89 s on 16 vCPUs (AMD EPYC).", "r²SCAN DFPT permittivity and Born charges with their ground state (10 atoms, 81 k-points, further k-points of its own for the field's response): 3.8 min on 4 vCPUs (Intel Xeon Platinum 8488C).", "Together these used 39 vCPU-minutes."]}}